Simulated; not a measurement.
{"formula": "AuZn2", "space_group": "Pnma", "property": "orbital make-up of the electronic states", "method": {"name": "r²SCAN, with Löwdin's projections of the states", "program": "our DFT code", "known_error": "In our tests on 61 crystals, our DFT code and VASP agreed within 0.05 eV on a centre and 1 point on a share nine times in ten, but another choice of orbitals often changes a share by 10 to 60% of itself, and typically moves a centre by 0.1 eV, or by 0.3 for an early metal's d and 0.7 for a metal's p."}, "notes": ["Our DFT code projects the states on free atoms' orbitals, made orthogonal by Löwdin's method, and our own script averages over energy, so counts and shares are approximate.", "A shell's centre is the mean energy of the middle 80% of its filled states, over all its element's atoms, and its marks are the means around their 10% and 90% points. Its count includes its share of the bonds, so a formally empty shell has one too.", "In our tests against measurement (in arXiv:1505.05245 and arXiv:2007.11150), r²SCAN put the d states of Zn and Cd 1.6 to 3.2 eV too high.", "Energies are from the Fermi level, and states are counted down to −12 eV, or −17 for Zn 3d. A shell may have gaps between its marks, so its centre is a mean and needn't be a level. Weight in a distant band can pull a mark far out, and the centre too.", "Densities of states are of both spins, and are converged to about 5%, except beside narrow peaks and in dips. Those at the Fermi level are averaged over about 0.1 eV, so beside a steep edge they take in its tail.", "These states are calculated without spin–orbit coupling, which would split Au 5d."], "caution": "Some of these results are doubtful; see the notes after them.", "structure": {"cell": {"a": 5.23, "b": 4.254, "c": 8.344}, "sites": [["Au", "4c", 0.2169, 0.25, 0.1537], ["Zn", "4c", 0.1085, 0.25, 0.8273], ["Zn", "4c", 0.1779, 0.25, 0.4771]], "relaxed_in": "r²SCAN", "starting_structure": "a calculated one from the Alexandria database"}, "values": {"filled_shells": {"Au 5d": {"electrons_per_atom": 9.8, "centre_eV": -5.26, "lower_mark_eV": -7.3, "upper_mark_eV": -3.9}, "Zn 3d": {"electrons_per_atom": 10.0, "centre_eV": -7.72, "lower_mark_eV": -8.3, "upper_mark_eV": -6.8}}, "states_at_the_fermi_level_per_eV_per_atom": 0.25, "mean_states_per_eV_per_atom_in_ranges_from_the_fermi_level": {"−1.5 to 0 eV": 0.29, "−0.3 to 0 eV": 0.27, "0 to 0.3 eV": 0.24, "0 to 1.5 eV": 0.18}, "shares_at_the_fermi_level_percent": {"Au 5d": 7, "Zn 3d": 1, "the rest": 92}, "states_at_the_fermi_level_per_eV_per_atom_of_its_element": {"Au 5d": 0.05, "Zn 3d": 0.005}}, "ground_state": {"method": "r²SCAN", "program": "our DFT code", "energy_above_hull_meV_per_atom": 0, "magnetic_order": "none"}, "notes_on_the_results": {"notes": ["Within 1.5 eV of the Fermi level the density of states, per eV and atom and averaged over about 0.1 eV, is highest (0.31) at −0.80 eV. Within 1.5 eV of the Fermi level it is lowest (0.12) at +1.25 eV.", "The rest of the states lies in shells that aren't named, such as most elements' outer s, or in no orbital, as between the atoms. At the Fermi level it is so large that the named shells are a poor description. Most metals' empty p shells aren't projected on, so their neighbours' counts and shares take in part of that weight."]}, "run_times": {"this_property": ["Our DFT code, r²SCAN single point with density of states (12 atoms, 280 k-points, 1,664-point k-mesh for the density of states): 42 s on 16 vCPUs (Intel Xeon)."]}}